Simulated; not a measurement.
{"formula": "Ba3Ti2O7", "space_group": "Fmm2", "property": "Bader charges", "method": {"name": "r²SCAN, with Bader's analysis of the density", "program": "our DFT code", "known_error": "In our tests on over 100 crystals, our DFT code's and VASP's mean charges of an element differed by 0.01 e in the median, and by about 0.3 e at most, in perchlorates, where our DFT code's match a calculation with all the electrons."}, "notes": ["Sites are numbered by element in the order of the structure's list, and are given only where an element's atoms differ by 0.05 e or more.", "A Bader charge is not an oxidation state: in a salt it's usually smaller, and in an alloy it also counts how the atoms share the space.", "Our own script averages the atoms' charges, and gives any maximum of the density on a bond between two like atoms of a non-metal or metalloid to those atoms.", "The remaining notes are on the crystal's structure and ground state.", "The gap in r²SCAN is typically 20 to 30% too narrow, by our tests."], "values": {"mean_charges_e": {"Ba": 1.56, "Ti": 2.29, "O": -1.32}, "charges_of_unlike_sites_e": {"O1": -1.32, "O2": -1.36, "O3": -1.3}, "mean_basin_volumes_Å3": {"Ba": 22.3, "Ti": 7.0, "O": 13.1}}, "structure": {"cell": {"a": 5.697, "b": 21.234, "c": 5.714}, "sites": [["Ba", "4a", 0, 0, 0], ["Ba", "8c", 0, 0.1835, 0.0014], ["Ti", "8c", 0, 0.095, 0.4882], ["O", "4a", 0, 0, 0.5147], ["O", "8c", 0, 0.1861, 0.5142], ["O", "16e", 0.245, 0.0945, 0.2659]], "relaxed_in": "r²SCAN", "starting_structure": "a calculated one from the Materials Project"}, "ground_state": {"method": "r²SCAN", "program": "our DFT code", "energy_above_hull_meV_per_atom": 5, "magnetic_order": "none"}, "run_times": {"this_property": ["Our DFT code, r²SCAN single point with Bader charges (12 atoms, 243 k-points): 19 s on 4 vCPUs (AMD EPYC)."]}}